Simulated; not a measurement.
{"formula": "RbCaUBr6", "space_group": "P-31c", "property": "orbital make-up of the electronic states", "method": {"name": "r²SCAN+U (U = 1 eV on uranium), with Löwdin's projections of the states", "program": "dft", "known_error": "We haven't tested it with a U on an f shell, and without a U another choice of orbitals often changes a share by 10 to 60% of itself, and typically moves a centre by 0.1 eV, or by 0.3 for an early metal's d and 0.7 for a metal's p."}, "notes": ["The DFT code projects the states on free atoms' orbitals, made orthogonal by Löwdin's method, and our own script averages over energy, so counts and shares are approximate.", "A shell's centre is the mean energy of the middle 80% of its filled states, over all its element's atoms, and its marks are the means around their 10% and 90% points. Its count includes its share of the bonds, so a formally empty shell has one too.", "Energies are from the valence-band top, and states are counted down to −12 eV, or −17 for Rb 4p, U 6d and Br 4p. A shell may have gaps between its marks, so its centre is a mean and needn't be a level. Weight in a distant band can pull a mark far out, and the centre too.", "The U lowers the filled states of the shell that it acts on and raises the empty ones, so these figures depend on its size.", "In reality the 5f states of U are much changed by spin–orbit coupling and by correlation, which are left out, so their figures are only a rough guide.", "The shares of the highest filled and the lowest empty state are means over any states that are degenerate with them. Those within 0.3 eV can differ, since a flatter band nearby can outweigh that state.", "The rest of the states lies in shells that aren't named, such as most elements' outer s, or in no orbital, as between the atoms. Most metals' empty p shells aren't projected on, so their neighbours' counts and shares take in part of that weight.", "The empty d shell of Ca is projected on for the shares, and not for the counts.", "The d shells of Ca and U are wide enough to take in part of the neighbours' states, so their weight in the filled states can be too high.", "These states are calculated without spin–orbit coupling, which would split Br 4p and Rb 4p.", "The remaining notes are on the crystal's structure and ground state.", "The ground state's moments on uranium are the spins alone, without the orbital moments that spin–orbit coupling brings. The real moments on uranium, and their order, may be quite different, or they may vanish.", "In our tests on UO₂, CeO₂ and CeF₃, the gap in r²SCAN+U was about 1 to 3 eV too narrow (against the measured gaps in Chen and Kaltsoyannis, J. Phys. Chem. C 126, 11426, 2022; Lukens et al., Chemical Science, 2023; and Itoh et al., Journal of Luminescence, 2009).", "With spin–orbit coupling a gap in r²SCAN+U is usually too narrow, so it needn't be nearer the real one than the gap without.", "r²SCAN+U can choose the wrong magnetic order, or give one to a crystal that really has none."], "caution": "The crystal's structure or ground state is in some doubt; see the notes after the results.", "values": {"filled_shells": {"Rb 4p": {"electrons_per_atom": 6.0, "centre_eV": -11.28, "lower_mark_eV": -11.3, "upper_mark_eV": -11.3}, "U 6d": {"electrons_per_atom": 1.7, "centre_eV": null, "lower_mark_eV": null, "upper_mark_eV": -3.2}, "U 5f": {"electrons_per_atom": 3.2, "centre_eV": -0.08, "lower_mark_eV": -1.7, "upper_mark_eV": 0.0}, "Br 4p": {"electrons_per_atom": 5.5, "centre_eV": -3.29, "lower_mark_eV": -4.2, "upper_mark_eV": -2.7}}, "shares_within_0.3_eV_of_the_valence_band_top_percent": {"U 5f": 95, "Br 4p": 4}, "shares_within_0.3_eV_of_the_conduction_band_bottom_percent": {"U 5f": 77, "U 6d": 11, "Ca 3d": 4, "Br 4p": 4, "the rest": 3}, "shares_of_the_highest_filled_state_percent": {"U 5f": 95, "Br 4p": 5}, "shares_of_the_lowest_empty_state_percent": {"U 5f": 56, "U 6d": 25, "Ca 3d": 11, "Br 4p": 3, "the rest": 5}, "other_spins_edge_below_the_valence_band_top_eV": 2.54, "other_spins_edge_above_the_conduction_band_bottom_eV": 0.51, "top_and_bottom_have_opposite_spins": false}, "structure": {"cell": {"a": 7.588, "c": 14.674}, "sites": [["Rb", "2b", 0, 0, 0], ["Ca", "2c", "1/3", "2/3", 0.25], ["U", "2d", "2/3", "1/3", 0.25], ["Br", "12i", 0.0029, 0.3732, 0.1368]], "relaxed_in": "r²SCAN+U (U = 1 eV on uranium)", "starting_structure": "a calculated one from the Alexandria database"}, "ground_state": {"method": "r²SCAN+U", "program": "dft", "energy_above_hull_meV_per_atom": 16, "magnetic_order": "ferromagnetic", "kind_of_order_is_decided_in_this_method": false}, "notes_on_the_results": {"notes": ["Part of U 6d lies far down, among the s bands, which pull its lower mark down to −15.5 eV, and can pull its centre too, which comes out at −5.35 eV, so neither is given as a value.", "The highest energy at which Rb 4p holds most of the states is −11.25 eV, and the next band begins 6.75 eV above that.", "The remaining notes are on the crystal's structure and ground state.", "The magnetic order is undecided, since the lowest states are too close to rank with confidence. The spins lie 7.6 Å or more apart and hardly couple, so they would be paramagnetic at all but the lowest temperatures.", "The electrons with a U may settle in several states, and this is the lowest that a search found in this cell."]}, "run_times": {"this_property": ["r²SCAN+U single point with density of states, 2 runs (18 atoms, 48 k-points, 324-point k-mesh for the density of states, spin-polarised): 93 s to 2.9 min each on 16 vCPUs (Intel Xeon).", "Of these, the runs added for the analysis of the shells (methods run: r²SCAN+U) used 47 vCPU-minutes.", "Of these, the runs added for the analysis of the band edges (methods run: r²SCAN+U) used 25 vCPU-minutes.", "A calculation may also rest on runs that weren't added for it."]}}